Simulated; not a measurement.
{"material": "amorphous SiO₂/largely crystalline HfO₂ with an oxide layer of 75% Ba and 25% Ca", "family": "dipole layers between amorphous silica and largely crystalline hafnia", "design": {"dopant": "Ca", "codopant": "Ba", "share": 75}, "added_cations_1e14_per_cm2": {"Ba": 5.44, "Ca": 1.81}, "method": "Learned potentials made this structure. NEP89 quenched the two films, and PET-MAD relaxed them, and then, with every mass set to 25 u, melted the middle of the stack at 5000 K, held it at 3200 K for 4.5 ps, cooled it to 1400 K in 9 ps and then to 100 K, and relaxed it. r²SCAN at 500 eV (PAW, Γ point, dipole correction) then relaxed it for up to 12 steps, towards 0.12 eV/Å. Atoms tagged 0 stayed where the potentials put them, and those tagged 2 moved as one body. The undoped stacks' and crystalline oxides' values were calculated beforehand in the DFT code, with the same PAW files. A threshold shift is the vacuum step of a blank, which is the same stack with a layer of HfO₂, less this stack's.", "check_against_measurements": "This method missed its check: for six elements, differences between mean shifts were 0.32 V off, where 0.25 was allowed and predicting no change gives 0.44. That supports a large change's direction, and not its size. The other quantities are unchecked. No measured shift was compared for Ba. No measured shift was compared for Ca.", "limits": "There is no silicon channel, gate metal or fixed charge, and the layer was put at the interface by hand. The potentials have no explicit long-range electrostatics. PET-MAD's energies favour large dipoles more than r²SCAN's do, so it probably exaggerates differences between layers. The slab's free faces can set its gap. The melt's height is fixed by an assumed volume for each oxide, which the added thickness mostly repeats.", "note": "This is one small glass. Its step scatters from glass to glass by 0.6 to 1.2 V, depending on the layer, so only the mean of many is a prediction. A state's shares are as the DFT code divides it among the atoms, and another division would give other shares.", "zero_of_the_shifts": "The blank only adds HfO₂ to HfO₂, which should shift nothing, yet its vacuum step lies 0.26 ± 0.05 V from that of the stack with no layer, for an unknown cause. So the zero of these shifts is unsure by about that much, and those from the blank were mostly more negative than the measured ones.", "threshold_shift_of_all_cells_V": {"mean": -1.33, "standard_error": 0.085, "cells": 128, "mean_from_the_stack_with_no_layer": -1.065}, "r2SCAN": {"vacuum_step_hafnia_less_silica_eV": 0.267, "slab_gap_eV": 3.801, "highest_filled_state_shares": {"Si": 0.0, "O": 0.95, "Hf": 0.05, "Ba": 0.0, "Ca": 0.0}, "lowest_empty_state_shares": {"Si": 0.08, "O": 0.57, "Hf": 0.02, "Ba": 0.25, "Ca": 0.09}, "threshold_shift_V": -1.119, "largest_force_left_eV_per_angstrom": 0.102, "dopants": {"Ba": {"effective_coordination_number": 5.85, "oxygen_bond_angstrom": 2.735, "share_of_its_oxygens_on_Si": 0.66, "share_of_its_oxygens_on_Hf": 0.45}, "Ca": {"effective_coordination_number": 3.53, "oxygen_bond_angstrom": 2.277, "share_of_its_oxygens_on_Si": 0.38, "share_of_its_oxygens_on_Hf": 0.75}}, "Si_O_Si_bridges": 42, "oxygens_on_one_Si": 12, "O_O_bonds": 0}, "structure_from_the_learned_potentials": {"cell_angstrom": [10.5, 10.5, 30.0], "elements": "Si O Si O O O O O O Si O O O O Si Si O Si O Si O O O O Si O Si Si O O Si O O Si Si Si O O O Si O Si O O O Si Si Si Si O O O O O O O O O O O Si Si O O Si O O Si O O O O O O O Hf Hf O O Hf O O O Hf O O Hf O Hf O O Hf O Hf O O Hf Hf O O Hf O O Hf O O O O Hf Hf Hf O O O O O Hf O Hf O O O O O O O O Hf Hf O O O Hf Hf Hf O O O O O O Hf Hf O Ba O O O Ba Ca O Ba Ba O O O O Ba Ca Ba", "tags": "0001010000110101000111100111100111110110010100100001100100011101111000111121211111212121212121111122121121212222111221222221121112212212122212221111111111111111", "positions_angstrom": [[9.522, 5.212, 6.709], [1.116, 10.161, 7.92], [8.882, 2.516, 6.702], [1.893, 9.394, 11.93], [2.77, 6.05, 5.877], [9.071, 4.324, 14.837], [8.828, 3.955, 5.925], [6.67, 3.954, 9.275], [2.35, 8.626, 5.995], [1.227, 9.735, 6.33], [10.416, 7.885, 12.876], [8.097, 5.713, 12.819], [7.623, 1.512, 6.435], [4.568, 8.363, 10.322], [9.323, 7.994, 6.649], [3.399, 4.515, 9.464], [2.025, 3.406, 5.614], [4.542, 7.228, 9.16], [2.175, 1.933, 7.665], [2.704, 0.231, 11.591], [8.521, 1.292, 10.675], [0.17, 1.233, 9.489], [2.169, 4.594, 10.529], [5.944, 7.46, 8.341], [6.15, 8.318, 6.961], [4.271, 10.43, 11.947], [9.101, 5.627, 11.56], [9.927, 7.905, 9.764], [2.708, 0.565, 9.962], [8.635, 5.38, 8.077], [1.447, 2.0, 6.208], [6.648, 10.034, 11.128], [6.149, 2.148, 11.197], [4.772, 10.073, 15.629], [7.741, 5.173, 14.444], [1.763, 5.209, 12.003], [1.71, 0.561, 5.487], [4.231, 3.165, 9.819], [5.73, 8.226, 12.719], [3.375, 7.465, 6.445], [9.518, 6.581, 5.867], [7.228, 0.966, 11.641], [7.717, 8.217, 6.541], [4.383, 5.761, 9.791], [3.365, 7.484, 8.07], [2.111, 4.739, 6.59], [1.18, 7.961, 11.944], [8.258, 4.146, 9.052], [6.875, 0.624, 7.601], [3.033, 4.495, 7.886], [9.944, 7.774, 8.155], [7.778, 1.047, 13.123], [0.106, 5.182, 12.075], [5.924, 9.937, 7.054], [8.842, 2.826, 8.3], [9.57, 9.424, 10.211], [4.935, 7.755, 5.99], [0.576, 4.932, 7.089], [10.242, 9.147, 5.96], [0.887, 7.592, 10.349], [9.248, 0.362, 9.559], [5.764, 2.679, 9.695], [5.98, 1.523, 8.594], [8.91, 6.896, 10.561], [5.287, 9.183, 11.552], [8.848, 4.318, 10.563], [4.908, 1.122, 15.203], [1.67, 0.915, 8.817], [10.326, 1.927, 6.33], [8.086, 10.448, 8.447], [2.227, 4.35, 13.266], [2.285, 6.742, 12.239], [4.884, 7.253, 16.741], [6.483, 1.164, 18.62], [1.454, 4.658, 24.509], [10.065, 9.49, 18.243], [8.459, 6.103, 22.978], [8.402, 6.207, 20.841], [1.573, 4.054, 16.819], [8.577, 4.836, 19.192], [7.498, 6.59, 15.305], [10.161, 0.949, 18.527], [6.702, 2.268, 22.503], [10.211, 7.362, 20.413], [1.448, 2.215, 24.446], [8.418, 3.504, 20.655], [3.203, 3.511, 24.085], [1.454, 1.519, 20.815], [6.704, 3.518, 24.089], [8.709, 8.626, 19.843], [4.957, 9.909, 24.505], [3.394, 2.51, 20.431], [10.201, 7.51, 22.488], [3.126, 7.471, 20.303], [7.274, 3.672, 18.286], [7.181, 6.437, 18.559], [6.84, 7.875, 16.959], [2.852, 8.168, 16.757], [6.707, 10.237, 22.692], [8.46, 9.915, 24.503], [4.875, 10.494, 18.991], [3.207, 4.982, 22.693], [0.851, 8.72, 19.662], [6.908, 7.623, 20.202], [10.204, 10.237, 22.681], [3.611, 9.253, 19.914], [3.202, 2.26, 22.497], [1.454, 6.319, 20.882], [4.957, 0.852, 22.983], [10.207, 8.764, 24.071], [1.455, 0.849, 22.97], [10.196, 2.264, 22.491], [1.264, 9.511, 17.11], [6.177, 8.831, 18.783], [10.357, 3.698, 19.078], [8.455, 2.222, 24.455], [4.957, 6.1, 22.982], [6.352, 4.333, 14.455], [3.209, 8.763, 24.075], [6.717, 7.516, 22.496], [3.211, 7.509, 22.492], [3.209, 10.233, 22.684], [4.951, 4.661, 24.513], [2.667, 4.133, 19.589], [4.116, 10.008, 17.155], [1.457, 7.467, 24.441], [5.018, 1.003, 20.863], [10.054, 2.069, 20.317], [6.762, 2.324, 20.247], [8.467, 7.472, 24.453], [6.706, 4.988, 22.699], [2.131, 1.481, 12.384], [8.455, 0.856, 22.977], [1.456, 6.095, 22.974], [1.346, 5.023, 18.476], [4.95, 2.218, 24.459], [2.118, 6.841, 15.596], [4.962, 7.468, 24.451], [8.456, 4.666, 24.51], [10.206, 4.982, 22.689], [4.982, 6.685, 20.625], [6.712, 8.765, 24.081], [10.203, 3.512, 24.081], [1.458, 9.909, 24.496], [4.42, 6.65, 14.156], [10.125, 6.221, 18.686], [6.293, 9.447, 15.696], [5.17, 3.533, 20.338], [4.919, 4.959, 18.185], [1.749, 1.316, 17.472], [3.681, 9.073, 14.955], [4.382, 2.633, 13.353], [10.259, 2.39, 12.489], [8.647, 8.884, 16.978], [3.506, 1.55, 18.707], [8.427, 0.998, 20.87], [2.68, 6.758, 18.421], [8.153, 8.708, 13.688], [0.774, 5.198, 15.057], [7.318, 1.975, 16.289]]}, "structure_after_r2SCAN": {"cell_angstrom": [10.5, 10.5, 30.0], "elements": "Si O Si O O O O O O Si O O O O Si Si O Si O Si O O O O Si O Si Si O O Si O O Si Si Si O O O Si O Si O O O Si Si Si Si O O O O O O O O O O O Si Si O O Si O O Si O O O O O O O Hf Hf O O Hf O O O Hf O O Hf O Hf O O Hf O Hf O O Hf Hf O O Hf O O Hf O O O O Hf Hf Hf O O O O O Hf O Hf O O O O O O O O Hf Hf O O O Hf Hf Hf O O O O O O Hf Hf O Ba O O O Ba Ca O Ba Ba O O O O Ba Ca Ba", "tags": "0001010000110101000111100111100111110110010100100001100100011101111000111121211111212121212121111122121121212222111221222221121112212212122212221111111111111111", "positions_angstrom": [[9.522, 5.212, 6.709], [1.116, 10.161, 7.92], [8.882, 2.516, 6.702], [1.995, 9.283, 11.849], [2.77, 6.05, 5.877], [9.122, 4.052, 14.542], [8.828, 3.955, 5.925], [6.67, 3.954, 9.275], [2.35, 8.626, 5.995], [1.227, 9.735, 6.33], [10.496, 7.781, 12.776], [8.093, 5.626, 12.712], [7.623, 1.512, 6.435], [4.548, 8.372, 10.294], [9.323, 7.994, 6.649], [3.415, 4.493, 9.447], [2.025, 3.406, 5.614], [4.542, 7.228, 9.16], [2.175, 1.933, 7.665], [2.726, 0.169, 11.575], [8.536, 1.272, 10.687], [0.167, 1.232, 9.469], [2.136, 4.524, 10.433], [5.944, 7.46, 8.341], [6.15, 8.318, 6.961], [4.308, 10.416, 11.918], [9.147, 5.588, 11.507], [9.956, 7.896, 9.76], [2.713, 0.557, 9.952], [8.635, 5.38, 8.077], [1.447, 2.0, 6.208], [6.641, 10.033, 11.005], [6.178, 2.133, 11.198], [4.755, 9.801, 15.417], [7.78, 4.934, 14.268], [1.783, 5.117, 11.92], [1.71, 0.561, 5.487], [4.252, 3.155, 9.813], [5.826, 8.184, 12.613], [3.375, 7.465, 6.445], [9.518, 6.581, 5.867], [7.229, 0.912, 11.619], [7.717, 8.217, 6.541], [4.38, 5.755, 9.783], [3.365, 7.484, 8.07], [2.111, 4.739, 6.59], [1.27, 7.866, 11.862], [8.258, 4.146, 9.052], [6.875, 0.624, 7.601], [3.033, 4.495, 7.886], [9.944, 7.774, 8.155], [7.748, 0.912, 13.114], [0.138, 5.132, 12.03], [5.924, 9.937, 7.054], [8.842, 2.826, 8.3], [9.597, 9.413, 10.206], [4.935, 7.755, 5.99], [0.576, 4.932, 7.089], [10.242, 9.147, 5.96], [0.935, 7.555, 10.262], [9.255, 0.35, 9.564], [5.783, 2.67, 9.707], [5.98, 1.523, 8.594], [8.947, 6.868, 10.529], [5.321, 9.171, 11.504], [8.897, 4.277, 10.526], [4.859, 0.873, 15.07], [1.67, 0.915, 8.817], [10.326, 1.927, 6.33], [8.086, 10.448, 8.447], [2.257, 4.215, 13.135], [2.356, 6.632, 12.098], [4.966, 6.94, 16.434], [6.612, 0.738, 18.314], [1.598, 4.284, 24.167], [10.083, 9.159, 17.93], [8.604, 5.729, 22.637], [8.545, 5.842, 20.5], [1.716, 3.803, 16.512], [8.703, 4.462, 18.86], [7.58, 6.308, 15.162], [10.287, 0.607, 18.17], [6.847, 1.893, 22.161], [10.34, 7.02, 20.066], [1.592, 1.84, 24.104], [8.552, 3.15, 20.334], [3.347, 3.136, 23.744], [1.607, 1.171, 20.439], [6.848, 3.143, 23.748], [8.79, 8.245, 19.467], [5.102, 9.535, 24.164], [3.548, 2.194, 20.116], [10.345, 7.136, 22.146], [3.286, 7.072, 19.991], [7.419, 3.268, 17.969], [7.274, 6.069, 18.241], [6.875, 7.579, 16.743], [2.894, 7.818, 16.492], [6.852, 9.863, 22.35], [8.604, 9.541, 24.162], [4.971, 10.133, 18.732], [3.352, 4.607, 22.352], [0.909, 8.424, 19.322], [7.028, 7.221, 19.917], [10.348, 9.862, 22.34], [3.69, 8.875, 19.625], [3.346, 1.886, 22.156], [1.574, 5.957, 20.517], [5.102, 0.478, 22.642], [10.351, 8.39, 23.73], [1.599, 0.474, 22.629], [10.34, 1.89, 22.15], [1.259, 9.085, 16.763], [6.238, 8.454, 18.541], [10.497, 3.354, 18.778], [8.6, 1.848, 24.113], [5.102, 5.726, 22.64], [6.386, 4.114, 14.249], [3.353, 8.388, 23.734], [6.862, 7.141, 22.155], [3.355, 7.134, 22.151], [3.353, 9.859, 22.343], [5.096, 4.287, 24.172], [2.846, 3.82, 19.282], [4.047, 9.676, 16.924], [1.601, 7.093, 24.099], [5.152, 0.637, 20.537], [10.206, 1.711, 19.981], [6.919, 1.945, 19.916], [8.611, 7.097, 24.112], [6.85, 4.614, 22.358], [2.103, 1.365, 12.402], [8.599, 0.482, 22.635], [1.6, 5.721, 22.633], [1.472, 4.677, 18.211], [5.094, 1.844, 24.117], [2.237, 6.562, 15.233], [5.106, 7.094, 24.11], [8.601, 4.291, 24.168], [10.35, 4.608, 22.348], [5.121, 6.28, 20.298], [6.856, 8.391, 23.74], [10.347, 3.137, 23.74], [1.602, 9.535, 24.154], [4.546, 6.427, 13.896], [10.242, 5.876, 18.328], [6.289, 9.224, 15.535], [5.341, 3.168, 19.994], [5.052, 4.55, 17.818], [1.982, 0.746, 17.21], [3.722, 8.802, 14.678], [4.38, 2.519, 13.336], [10.239, 2.356, 12.539], [8.674, 8.652, 16.586], [3.703, 1.253, 18.393], [8.585, 0.628, 20.516], [2.784, 6.412, 18.093], [8.245, 8.53, 13.664], [0.803, 5.01, 14.895], [7.386, 1.478, 16.035]]}, "run_times": ["melt and quench of 2 cells with the learned potential PET-MAD, 64 runs (160 atoms): 2,040 to 4,809 s each on 4 vCPUs (AMD EPYC, Intel Xeon).", "r²SCAN relaxation, 128 runs (160 atoms): 93 to 1,182 s each on 16 vCPUs (AMD EPYC, Intel Xeon).", "HSE06 single point, 4 runs (160 atoms): 399 to 710 s each on 16 vCPUs (AMD EPYC, Intel Xeon)."]}